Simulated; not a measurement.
{"formula": "Zr2VNi", "space_group": "P4/mmm", "property": "orbital make-up of the electronic states", "method": {"name": "r²SCAN, with Löwdin's projections of the states", "program": "our DFT code", "known_error": "In our tests on 61 crystals, our DFT code and VASP agreed within 0.05 eV on a centre and 1 point on a share nine times in ten, but another choice of orbitals often changes a share by 10 to 60% of itself, and typically moves a centre by 0.1 eV, or by 0.3 for an early metal's d and 0.7 for a metal's p."}, "notes": ["Our DFT code projects the states on free atoms' orbitals, made orthogonal by Löwdin's method, and our own script averages over energy, so counts and shares are approximate.", "A shell's centre is the mean energy of the middle 80% of its filled states, over all its element's atoms, and its marks are the means around their 10% and 90% points. Its count includes its share of the bonds, so a formally empty shell has one too.", "Energies are from the Fermi level, and states are counted down to −12 eV, or −17 for Zr 4d and V 3d. A shell may have gaps between its marks, so its centre is a mean and needn't be a level. Weight in a distant band can pull a mark far out, and the centre too.", "Densities of states are of both spins, and are converged to about 5%, except beside narrow peaks and in dips. Those at the Fermi level are averaged over about 0.1 eV, so beside a steep edge they take in its tail.", "The rest of the states lies in shells that aren't named, such as most elements' outer s, or in no orbital, as between the atoms. Most metals' empty p shells aren't projected on, so their neighbours' counts and shares take in part of that weight.", "The remaining notes are on the crystal's structure and ground state.", "r²SCAN can give a metal moments that are too large, or that the real one lacks, and can choose the wrong order."], "structure": {"cell": {"a": 3.3, "c": 6.478}, "sites": [["Zr", "2g", 0, 0, 0.2619], ["V", "1c", 0.5, 0.5, 0], ["Ni", "1d", 0.5, 0.5, 0.5]], "relaxed_in": "r²SCAN", "starting_structure": "a calculated one from the Alexandria database"}, "values": {"filled_shells": {"Zr 4d": {"electrons_per_atom": 3.2, "centre_eV": -2.16, "lower_mark_eV": -3.8, "upper_mark_eV": -0.4}, "V 3d": {"electrons_per_atom": 3.8, "centre_eV": -1.79, "lower_mark_eV": -3.0, "upper_mark_eV": -0.9}, "Ni 3d": {"electrons_per_atom": 8.8, "centre_eV": -2.3, "lower_mark_eV": -3.2, "upper_mark_eV": -1.2}}, "states_at_the_fermi_level_per_eV_per_atom": 1.15, "mean_states_per_eV_per_atom_in_ranges_from_the_fermi_level": {"−1.5 to 0 eV": 0.88, "−0.3 to 0 eV": 0.83, "0 to 0.3 eV": 1.25, "0 to 1.5 eV": 1.05}, "shares_at_the_fermi_level_percent": {"Zr 4d": 53, "Ni 3d": 19, "V 3d": 17, "the rest": 11}, "states_at_the_fermi_level_per_eV_per_atom_of_its_element": {"Zr 4d": 1.21, "V 3d": 0.77, "Ni 3d": 0.86}}, "ground_state": {"method": "r²SCAN", "program": "our DFT code", "energy_above_hull_meV_per_atom": 65, "magnetic_order": "antiferromagnetic"}, "notes_on_the_results": {"notes": ["Within 1.5 eV of the Fermi level the density of states, per eV and atom and averaged over about 0.1 eV, is highest (1.91) at the lower end of that range. Within 1.5 eV of the Fermi level it is lowest (0.41) at −0.85 eV."]}, "run_times": {"this_property": ["Our DFT code, r²SCAN single point with density of states (8 atoms, 384 k-points, 1,960-point k-mesh for the density of states, spin-polarised): 30 s on 16 vCPUs (Intel Xeon)."]}}